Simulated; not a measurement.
{"formula": "BaSr5S6", "space_group": "C2/m", "property": "large polarons", "method": {"name": "r²SCAN+rVV10, by Fröhlich's model and Feynman's solution of it, from the band masses, the Born charges and the vibrations at Γ, with the response to a field in r²SCAN", "program": "dft", "known_error": "In our tests on six simple semiconductors and halides, the electrons' coupling lay within 20% of the value that follows from measurements in five (listed by Devreese, arXiv:cond-mat/0004497) and was half of it in CuCl (whose measured phonon we took from memory), and holes, edges of d or f bands and compounds of Pb, Bi or Po weren't tested."}, "notes": ["Masses are in electron masses, at the polar phonons' energy from each band edge, and α is the Fröhlich coupling. The model leaves out short-range forces, which can trap a carrier whatever its α.", "Here k is in the reciprocal vectors of the cell that is given.", "The remaining notes are on the crystal's structure and ground state.", "The gap in r²SCAN+rVV10 is typically 20 to 30% too narrow, by our tests."], "caution": "Some of these results are doubtful; see the notes after them.", "values": {"electron_frohlich_coupling": null, "electron_polaron_binding_meV": null, "electron_polaron_mass_m_e": null, "hole_frohlich_coupling": 2.52, "hole_polaron_binding_meV": 91, "hole_polaron_mass_m_e": 1.6, "mean_longitudinal_polar_phonon_meV": 35}, "structure": {"cell": {"a": 7.451, "b": 12.905, "c": 7.448, "beta": 109.5}, "sites": [["Ba", "2a", 0, 0, 0], ["Sr", "2d", 0, 0.5, 0.5], ["Sr", "4g", 0, 0.3331, 0], ["Sr", "4h", 0, 0.1661, 0.5], ["S", "4i", 0.2568, 0, 0.7447], ["S", "8j", 0.2441, 0.329, 0.7456]], "relaxed_in": "r²SCAN+rVV10", "starting_structure": "a calculated one from the Alexandria database"}, "ground_state": {"method": "r²SCAN+rVV10", "program": "dft", "energy_above_hull_meV_per_atom": 11, "magnetic_order": "none"}, "notes_on_the_results": {"notes": ["ε∞ is 4.33 and ε₀ is 10.8, and 1/ε∞ − 1/ε₀, as a mean over directions, is 0.138. The longitudinal polar modes that screen most lie at about 36 meV.", "Electrons, at the zone-boundary point k = (0, 1, 0): the conductivity mass is 0.42, and α uses ⟨√m⟩² = 0.46. Summed over the polar modes, α is 1.84, and with a mean phonon of 35 meV the length √(ħ/2mω) is 15.4 Å. The polaron is bound by 66.3 meV, and its mass is 0.62. With the band's anisotropy, the coupling is taken to add to the polaron's mass as α = 2.05 would in a round band. By direction and band, the masses run from about 0.31 to 1.2 or more, so one mass stands for them only roughly. None of these numbers for the electrons counts as a value, since in r²SCAN+rVV10 another valley at the zone-boundary point k = (0.5, 0.5, −0.5), or a flat stretch of the band, lies within 0.05 eV of their edge, and the model leaves that out.", "Holes, at Γ: the conductivity mass is 0.95, and α uses ⟨√m⟩² = 0.86, over 3 bands. Summed over the polar modes, α is 2.52, and with a mean phonon of 35 meV the length √(ħ/2mω) is 11.3 Å. The polaron is bound by 91.5 meV, and its mass is 1.6. The bands' mixing, which is left out, would make the polaron heavier. By direction and band, the masses run from about 0.25 to 1.8 or more, so one mass stands for them only roughly."]}, "run_times": {"this_property": ["r²SCAN+rVV10 finite-difference Γ-point phonons with their ground state (12 atoms, 3×3×3 k-mesh): 49 s on 16 vCPUs (AMD EPYC).", "r²SCAN DFPT permittivity and Born charges with their ground state (12 atoms, 3×3×3 k-mesh, further k-points of its own for the field's response): 19 s on 16 vCPUs (AMD EPYC).", "r²SCAN+rVV10 single point with band energies, 2 runs (12 atoms, 3×3×3 k-mesh, bands at 105 k-points): 9 to 10 s each on 16 vCPUs (AMD EPYC).", "r²SCAN+rVV10 single point with band energies, 2 runs (12 atoms, 3×3×3 k-mesh, bands at 8 k-points): 9 to 11 s each on 4 vCPUs.", "Together these used 25 vCPU-minutes."]}}